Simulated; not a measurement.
{"formula": "ScNi3Si2", "space_group": "P6/mmm", "property": "electric field gradients and quadrupole couplings", "method": {"name": "r²SCAN", "program": "our DFT code", "known_error": "In our tests on 74 crystals, none a known magnet or with a U, 83 quadrupole couplings lay typically 10% from the measured ones, but small ones can be far off, and in four salts with nearly degenerate d orbitals Fe's Mössbauer splittings were mostly 1.6 to 3 times too large."}, "notes": ["The gradients are for atoms at rest. Vzz is the tensor's principal value of largest size. A coupling is the size of eQVzz/h, for the isotope's tabulated quadrupole moment Q (Stone, IAEA, INDC(NDS)-0833, 2021).", "The gradient at Ni is less sure than the known error says. In our repeats of gradients over 0.3 × 10²¹ V/m² that passed our other checks, our DFT code's and VASP's sizes differed by over a quarter at 17 of 48 sites of Ni and 12 of 44 of Ir, against 4% of all others.", "The gradients are those of the magnetic state, whose order, uneven filling of the orbitals or slight distortion can give a site a gradient or an asymmetry that the structure's symmetry forbids. Where it makes a site's atoms differ, the largest is given. An NQR line leaves out the hyperfine field of that order, which would split it."], "caution": "Some of these results are doubtful; see the notes after them.", "structure": {"cell": {"a": 4.962, "c": 3.617}, "sites": [["Sc", "1a", 0, 0, 0], ["Ni", "3g", 0.5, 0, 0.5], ["Si", "2c", "1/3", "2/3", 0]], "relaxed_in": "r²SCAN", "starting_structure": "a calculated one from the Alexandria database"}, "values": {"sites": {"Sc": {"Vzz_1e21_V_per_m2": 0.83, "asymmetry": 0.0, "Vzz_axis": "along c", "isotope": "45Sc", "quadrupole_coupling_size_MHz": 4.43, "highest_NQR_line_MHz": 0.95}, "Ni": {"Vzz_1e21_V_per_m2": -1.0, "asymmetry": 0.78, "isotope": "61Ni", "quadrupole_coupling_size_MHz": 3.93, "highest_NQR_line_MHz": 2.15}, "Si": {"Vzz_1e21_V_per_m2": -4.85, "asymmetry": 0.0}}}, "ground_state": {"method": "r²SCAN", "program": "our DFT code", "energy_above_hull_meV_per_atom": 52, "magnetic_order": "ferromagnetic"}, "notes_on_the_results": {"notes": ["At Ni and Si, a coarser mesh of k-points may change the gradient by up to a quarter, or by 0.04 × 10²¹ V/m² where it is small.", "The remaining notes are on the crystal's structure and ground state.", "Another structure of this formula, one from Alexandria in space group C2/m, lies 46 meV per atom below the crystal.", "DFT often gives a metal weak moments that the real one lacks, so this one's may not be real."]}, "run_times": {"this_property": ["Our DFT code, r²SCAN single point with electric field gradients (6 atoms, 6,647 k-points, spin-polarised): 43 s on 16 vCPUs (AMD EPYC).", "Our DFT code, r²SCAN single point with electric field gradients (6 atoms, 3,042 k-points, spin-polarised): 50 s on 4 vCPUs (AMD EPYC).", "Together these used 15 vCPU-minutes."]}}